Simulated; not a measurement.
{"formula": "Zr2Ni9Al", "space_group": "P4/mmm", "property": "orbital make-up of the electronic states", "method": {"name": "r²SCAN, with Löwdin's projections of the states", "program": "our DFT code", "known_error": "In our tests on 61 crystals, our DFT code and VASP agreed within 0.05 eV on a centre and 1 point on a share nine times in ten, but another choice of orbitals often changes a share by 10 to 60% of itself, and typically moves a centre by 0.1 eV, or by 0.3 for an early metal's d and 0.7 for a metal's p."}, "notes": ["Our DFT code projects the states on free atoms' orbitals, made orthogonal by Löwdin's method, and our own script averages over energy, so counts and shares are approximate.", "A shell's centre is the mean energy of the middle 80% of its filled states, over all its element's atoms, and its marks are the means around their 10% and 90% points. Its count includes its share of the bonds, so a formally empty shell has one too.", "Energies are from the Fermi level, and states are counted down to −12 eV, or −17 for Zr 4d and Al 3p. A shell may have gaps between its marks, so its centre is a mean and needn't be a level. Weight in a distant band can pull a mark far out, and the centre too.", "Densities of states are of both spins, and are converged to about 5%, except beside narrow peaks and in dips. Those at the Fermi level are averaged over about 0.1 eV, so beside a steep edge they take in its tail.", "The rest of the states lies in shells that aren't named, such as most elements' outer s, or in no orbital, as between the atoms. Most metals' empty p shells aren't projected on, so their neighbours' counts and shares take in part of that weight."], "caution": "The crystal's structure or ground state is in some doubt; see the notes after the results.", "values": {"filled_shells": {"Zr 4d": {"electrons_per_atom": 3.3, "centre_eV": -3.13, "lower_mark_eV": -4.8, "upper_mark_eV": -1.1}, "Ni 3d": {"electrons_per_atom": 8.9, "centre_eV": -1.98, "lower_mark_eV": -3.6, "upper_mark_eV": -0.7}, "Al 3p": {"electrons_per_atom": 2.5, "centre_eV": -4.23, "lower_mark_eV": -6.8, "upper_mark_eV": -1.6}}, "states_at_the_fermi_level_per_eV_per_atom": 0.38, "mean_states_per_eV_per_atom_in_ranges_from_the_fermi_level": {"−1.5 to 0 eV": 1.72, "−0.3 to 0 eV": 0.58, "0 to 0.3 eV": 0.2, "0 to 1.5 eV": 0.55}, "shares_at_the_fermi_level_percent": {"Ni 3d": 86, "Zr 4d": 5, "Al 3p": 1, "the rest": 8}, "states_at_the_fermi_level_per_eV_per_atom_of_its_element": {"Zr 4d": 0.1, "Ni 3d": 0.43, "Al 3p": 0.063}}, "structure": {"cell": {"a": 3.676, "c": 10.817}, "sites": [["Zr", "2g", 0, 0, 0.3251], ["Ni", "1c", 0.5, 0.5, 0], ["Ni", "2e", 0, 0.5, 0.5], ["Ni", "2h", 0.5, 0.5, 0.3271], ["Ni", "4i", 0, 0.5, 0.1532], ["Al", "1a", 0, 0, 0]], "relaxed_in": "r²SCAN", "starting_structure": "a calculated one from the Alexandria database"}, "ground_state": {"method": "r²SCAN", "program": "our DFT code", "energy_above_hull_meV_per_atom": 17, "magnetic_order": "ferromagnetic", "kind_of_order_is_decided_in_this_method": false}, "notes_on_the_results": {"notes": ["Within 1.5 eV of the Fermi level the density of states, per eV and atom and averaged over about 0.1 eV, is highest (2.86) at the lower end of that range. Within 1.5 eV of the Fermi level it is lowest (0.097) at +0.30 eV.", "The remaining notes are on the crystal's structure and ground state.", "The magnetic order is undecided, since the lowest states are too close to rank with confidence. DFT often gives a metal weak moments that the real one lacks, so this one's may not be real."]}, "run_times": {"this_property": ["Our DFT code, r²SCAN single point with density of states (12 atoms, 400 k-points, 1,944-point k-mesh for the density of states, spin-polarised): 62 s on 16 vCPUs (AMD EPYC)."]}}